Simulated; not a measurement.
{"step": "MoNBr* + H* → MoN* + HBr*", "face": "β-Mo₂N(001)", "about": "Part of a network of reactions for the thermal atomic layer deposition of Mo2N on itself. The slab was cut from the crystal at rev-vdW-DF2's lattice (a = 4.244, c = 7.987 Å), and is 10.3 Å thick, with its lowest 67% of atoms held and Mo and N outermost. In rev-vdW-DF2 it had the lowest surface energy of 12 endings with the film's own formula, of 8 low-index faces that aren't polar, each in its smallest cell. In rev-vdW-DF2's tests of this slab with Cl, CO and an adatom, a finer k-mesh than the energies' moved an energy of adsorption by up to 0.03 eV (1.3%), a wider cell (where the site was the same) by 0.01 eV (0.4%), and more held layers by 0.01 eV (0.6%), where the percentages are of those energies' mean size. In rev-vdW-DF2 3.5% of the bulk crystal's phonon modes are imaginary, down to 125i cm⁻¹, so it may distort, though this slab didn't. By that functional's static energies this ending would take up more N wherever the film is stable, so a lone fragment here binds to a face that would probably be partly covered. Vibrations are taken on a rigid slab, so by the reduced mass the stretch of a bond to one of its N, other than H's, can be a quarter or more too low. The film is taken to be this form of the crystal, though it may grow in another, or be amorphous.", "method": "Plane-wave PAW DFT in our DFT code. rev-vdW-DF2 made the structures and vibrations, from starts that learned potentials proposed, and r²SCAN+rVV10, optB88-vdW and RPBE are single points on those structures. optB88-vdW is close kin to rev-vdW-DF2, so their agreement shows little, and RPBE has no dispersion, so it binds large fragments too weakly. A star marks what is adsorbed. Each fragment is alone in its cell on a clean face, where a film that grows is crowded and rough. Energies are electronic, with no zero-point energy unless they say so. The slab is Mo72N36, with its lowest 72 atoms held, in a cell of 1.08 nm² by 25 Å, with a dipole correction. Its k-mesh is 2×2 shifted for structures and 3×3 shifted for energies, which are extrapolated from a Gaussian smearing of 0.2 eV. Each energy had a search for lower electronic states. rev-vdW-DF2's also tested for a magnet, and the other methods have spin only where it found one. Wavenumbers are with the slab held still, so by the reduced mass the stretch of a bond to one of its atoms is too low, by up to about half where that atom is much the lighter. Reactants and products are each at their lowest found, and apart, from runs that aren't among those timed here. Atoms count as bonded within 1.22 times the sum of their covalent radii plus 0.1 Å, and hollows of different stacking aren't told apart.", "search": "The learned potential PET-MAD began 36 scans and 80 guesses with the bonds half made, and refined the lowest. DFT tried 1 of the lowest paths, and a lower one may exist. Moves between sites and conformers are taken to be faster than the step. One calculator jumped between all these structures, which is the likely cause of any warning on its trajectory's energy.", "known_errors": ["Against 15 barriers of small molecules on Ru, Rh, Ir and NiAl, derived from measurements (three are those of functionals that match molecular beams, one of them RPBE), the mean absolute error was 0.41 eV (46% of the mean size) in rev-vdW-DF2, 0.50 (55%) in r²SCAN+rVV10, 0.35 (39%) in optB88-vdW and 0.16 (18%) in RPBE. On average rev-vdW-DF2 put the 7 from the gas 0.56 eV (77%) too low, the 5 splittings on the surface 0.29 eV (31%) too low and the 3 recombinations 0.28 eV (22%) too high. In rev-vdW-DF2, 29 differences between them of over 0.2 eV (0.87 on average) were 58% off, and 86% had the right sign. So rev-vdW-DF2 missed our pass mark (0.2 eV and 25%, with differences under 50% off and 85% right in sign). RPBE met it. Trends between faces are barely tested. No measured case had a halogen, a precursor or a large ligand, or was on Mo or a silicide.", "In all 26 whole reactions that were checked against tabulated enthalpies (of metal halides, carbonyls and RuO₄), all four methods put the way from the gaseous precursor to the film too far uphill, by a mean 1.6 to 1.9 eV a molecule (47% to 57% of the mean size). Their spread doesn't show this error, and how it's shared among the steps is unknown.", "A random 162 steps were searched again on PET-MAD alone, about three times as hard and from another seed. In rev-vdW-DF2 its top was over 0.1 eV lower (about 14% of a typical barrier) in 24, and that much higher in 11. Only 10 of the lower ones were converged saddles that lead to the products, and those were at most 0.5 eV lower.", "As a test of the program alone, VASP made r²SCAN+rVV10 single points on the same structures for 1099 steps of smaller fragments without spin. Its barriers differed from our DFT code's by a mean 0.004 eV (0.6% of their mean size), and by at most 0.03."], "outcome": "On the lowest proposed path DFT couldn't converge this step's saddle, so the barrier is only an estimate, which may be too high or too low. The top is no stationary point: DFT relaxed it with its reacting coordinates held where PET-MAD's path was highest, and with springs on any other bond within the adsorbate that was about to part. Its distances from the slab were held too, as a first relaxation slid away from that point or was otherwise unsound. ", "reaction_energy_eV": {"rev-vdW-DF2": 2.63, "r²SCAN+rVV10": 2.86, "optB88-vdW": 2.57, "RPBE": 2.67, "range": "0.29 eV, 11% of their mean size (0.29 eV without RPBE)", "signs": "agree"}, "in_rev-vdW-DF2": {"apart": {"MoNBr*": "Mo to 4 Mo; Br to 1 Mo; N to 1 Mo", "H*": "H to 4 Mo", "MoN*": "Mo to 4 Mo; N to 2 Mo", "HBr*": "Br to 1 Mo"}, "at_the_top": {"bonds_to_the_slab_Å": {"Mo1–Mo(s)": [2.45, 2.49, 3.01, 3.11], "Br2–Mo(s)": [2.77], "N3–Mo(s)": [2.1, 2.1]}, "own_bonds_Å": {"Mo1–N3": 1.81, "Br2–H4": 1.52}, "bader_charge_e": -0.76, "bader_charges_e": {"Mo1": 0.59, "Br2": -0.27, "N3": -1.14, "H4": 0.06}, "work_function_eV": {"clean": 4.15, "with_it": 4.08}, "d_band_centre_of_the_bonded_atoms_when_clean_eV": -0.29, "largest_move_of_a_slab_atom_Å": 0.23, "wavenumbers_cm-1": "483i 81i 36 88 130 150 180 193 335 423 752 1484", "structure_Å": "Mo1 0.00 0.00 1.51; Br2 3.88 -2.03 2.47; N3 -1.80 -0.06 1.32; H4 2.60 -2.08 1.65; Mo(s) -2.14 -1.44 -0.22; Mo(s) 0.81 1.44 -0.29; Mo(s) -2.06 1.36 -0.20; Mo(s) 0.79 -1.64 -0.18; Mo(s) 3.80 -1.62 -0.27"}}, "notes": ["In rev-vdW-DF2, r²SCAN+rVV10, RPBE the top lies below the reactants or the products, so the barrier is only the rise to the higher of those."], "run_times": ["a search for a fragment's poses with the learned potential PET-MAD (111 atoms): 486 s on 16 vCPUs (Intel Xeon).", "a search for a step's saddles with the learned potential PET-MAD (112 atoms): 4,538 s on 16 vCPUs (Intel Xeon).", "rev-vdW-DF2 search for a saddle and its ends in our DFT code, with the learned potential PET-MAD choosing the steps (112 atoms): 2,516 s on 16 vCPUs (Intel Xeon).", "rev-vdW-DF2 relaxation of a slab in our DFT code (108 atoms): 56 s on 16 vCPUs (AMD EPYC).", "rev-vdW-DF2 single point on a slab in our DFT code, with a search for lower electronic states, 3 runs (108 to 112 atoms): 35 to 1,026 s each on 16 vCPUs (AMD EPYC, Intel Xeon).", "r²SCAN+rVV10 single point on a slab in our DFT code, with a search for lower electronic states, 2 runs (108 to 112 atoms): 251 to 332 s each on 16 vCPUs (AMD EPYC, Intel Xeon).", "optB88-vdW single point on a slab in our DFT code, with a search for lower electronic states, 2 runs (108 to 112 atoms): 63 to 247 s each on 16 vCPUs (AMD EPYC, Intel Xeon).", "RPBE single point on a slab in our DFT code, with a search for lower electronic states, 2 runs (108 to 112 atoms): 126 to 180 s each on 16 vCPUs (Intel Xeon).", "rev-vdW-DF2 relaxation of a held top in our DFT code, with the learned potential PET-MAD choosing the steps (112 atoms): 108 s on 16 vCPUs (AMD EPYC).", "rev-vdW-DF2 force constants of an adsorbate by finite differences in our DFT code (112 atoms): 458 s on 16 vCPUs (AMD EPYC)."]}